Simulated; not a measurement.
{"formula": "Pb4Cu(SO4)2(OH)6", "space_group": "P-1", "property": "relaxed structure and formation energy", "method": {"name": "r²SCAN", "program": "dft", "known_error": "On oxides and halides in our tests, it missed measured formation enthalpies by 0.07 eV per atom and volumes by 1% on average. Its competing phases and elements may have used any of our builds. Put on one zero, their energies agreed within 0.13 meV per atom in nine of ten, but about one magnetic run in fifty ended in another state."}, "notes": ["The values with spin–orbit coupling rest on a further run, with no atom moved and the spins started along c. All the others leave it out. In our tests on four compounds of Pb, formation energies lay 0.12 eV per atom below measured enthalpies on average without the coupling, and 0.03 below with it.", "The hull is built from a list of measured and predicted phases of these elements, in the same method. Most of those were relaxed by a learned potential and then loosely by DFT, which in a few left the potential's cell as it was.", "In our tests the cohesive energies of 22 transition metals missed by 0.4 eV per atom on average, and a compound carries its elements' errors in proportion.", "Without spin–orbit coupling, which lowers free atoms of Tl, Pb, Bi and Po, the cohesive energy is too high.", "The formation energy leaves out zero-point energy, which matters with so much hydrogen.", "A label such as Pb1 counts that element's sites, in the structure's order.", "Our list of phases has no other structure of this formula, so none was compared.", "r²SCAN binds monovalent Cu in oxides too weakly against divalent Cu and the metal, by about 0.1 eV for each Cu atom in our test against measurement. So it makes Cu₂O unstable against CuO and Cu, though the real one is stable.", "r²SCAN can choose the wrong magnetic order, or give one to a crystal that really has none."], "caution": "Some of these results are doubtful; see the notes after them.", "values": {"formation_energy_eV_per_atom": -1.314, "energy_above_hull_meV_per_atom": 0, "cohesive_energy_eV_per_atom": 4.09, "band_gap_eV": 2.06, "gap_is_direct": false, "least_direct_gap_eV": 2.22, "density_g_per_cm3": 5.96, "volume_Å3_per_atom": 12.24, "magnetic_order": "ferromagnetic", "kind_of_order_is_decided_in_this_method": false, "net_moment_μB_per_formula_unit": 1.0, "formation_energy_with_spin_orbit_eV_per_atom": -1.265, "band_gap_with_spin_orbit_eV": 2.04, "dimensions_of_bonding": 3, "is_polar": false, "nearest_neighbours_Å": {"H–O": 0.97, "S–O": 1.48, "Cu–O": 1.94, "Pb–O": 2.37}, "neighbours": {"Pb1 and Pb2": "6 O at 2.37 to 2.83 Å [1 more O at 3.04 Å]", "Cu": "6 O (2 at 1.94, 2 at 1.98 and 2 at 2.56 Å)", "H1 and H3": "1 O at 0.97 to 0.98 Å, facing 1 O at 1.79 to 1.96 Å (O–H···O 160 to 172°)", "H2": "1 O at 0.97 Å, facing 1 O at 2.16 Å (O–H···O 139°)", "S": "4 O (2 at 1.48, 1 at 1.49 and 1 at 1.50 Å)", "O1": "1 S at 1.50 Å and 1 Pb at 2.65 Å (S–O–Pb 102°)", "O2": "1 S at 1.48 Å", "O3": "1 S at 1.49 Å, 1 Cu at 2.56 Å and 2 Pb at 2.80 and 2.83 Å", "O4": "1 S at 1.48 Å and 2 Pb at 2.79 and 2.80 Å", "O5 and O6": "1 H at 0.97 to 0.98 Å, 1 Cu at 1.94 to 1.98 Å and 2 Pb at 2.40 to 2.50 Å", "O7": "1 H at 0.97 Å and 3 Pb (1 at 2.37, 1 at 2.47 and 1 at 2.54 Å)"}, "shortest_distances_of_other_pairs_Å": {"Pb–Cu": 3.46, "Pb–Pb": 3.87}, "lowest_mixture_of_other_formulas": [{"formula": "Pb2O(SO4)", "space_group": "C2/m", "share_of_atoms": 0.593, "formation_energy_eV_per_atom": -1.526, "structure_is_from": "the Materials Project"}, {"formula": "H2O", "space_group": "Cmc2_1", "share_of_atoms": 0.333, "formation_energy_eV_per_atom": -1.045, "structure_is_from": "the Materials Project"}, {"formula": "CuO", "space_group": "C2/c", "share_of_atoms": 0.074, "formation_energy_eV_per_atom": -0.771, "structure_is_from": "the Materials Project"}], "energy_above_that_mixture_meV_per_atom": -5}, "measured": ["Measured at an unlisted temperature: a = 5.796 Å, b = 7.947 Å, c = 7.984 Å, α = 111.99°, β = 97.76° and γ = 100.43° (Private communication, 2009; COD 9014000). The relaxed volume is 1.1% larger. In the measured cell, the relaxed fractional coordinates put every atom but H within 0.09 Å of its measured place, and every H within 0.23 Å. A measured place of H is often rough, above all where it was found with X-rays, which hardly see H and put it too near the atom that it is bonded to.", "Measured: density 6.044 g/cm³ (chenite, single crystal, from unit cell, X-ray).", "Measured: density 5.98 g/cm³ (chenite).", "Measured: density 6.044 g/cm³ (chenite, X-ray density).", "Measured: volume 12.11 Å³/atom (diffraction)."], "structure": {"cell": {"a": 5.816, "b": 7.984, "c": 7.993, "alpha": 112.09, "beta": 97.54, "gamma": 100.16}, "sites": [["Pb", "2i", 0.3699, 0.2549, 0.4885], ["Pb", "2i", 0.4424, 0.7288, 0.9538], ["Cu", "1a", 0, 0, 0], ["H", "2i", 0.157, 0.3432, 0.1953], ["H", "2i", 0.1809, 0.5898, 0.551], ["H", "2i", 0.2178, 0.919, 0.7504], ["S", "2i", 0.0606, 0.7366, 0.2779], ["O", "2i", 0.0836, 0.8085, 0.483], ["O", "2i", 0.1692, 0.5757, 0.2165], ["O", "2i", 0.1906, 0.8847, 0.2301], ["O", "2i", 0.1968, 0.317, 0.8104], ["O", "2i", 0.2102, 0.2312, 0.1861], ["O", "2i", 0.2751, 0.9565, 0.8821], ["O", "2i", 0.3227, 0.564, 0.6041]], "relaxed_in": "r²SCAN", "before_relaxation": {"source": "a measured one from the Crystallography Open Database", "space_group": "P-1", "cell": {"a": 5.796, "b": 7.947, "c": 7.984, "alpha": 111.99, "beta": 97.76, "gamma": 100.43}, "sites": [["Pb", "2i", 0.3716, 0.254, 0.4863], ["Pb", "2i", 0.4395, 0.7284, 0.9529], ["Cu", "1a", 0, 0, 0], ["H", "2i", 0.1464, 0.3227, 0.1978], ["H", "2i", 0.1788, 0.5629, 0.5549], ["H", "2i", 0.2385, 0.925, 0.7656], ["S", "2i", 0.0599, 0.7388, 0.276], ["O", "2i", 0.0922, 0.8158, 0.4799], ["O", "2i", 0.1654, 0.5775, 0.2148], ["O", "2i", 0.1859, 0.8818, 0.2205], ["O", "2i", 0.1981, 0.3148, 0.8089], ["O", "2i", 0.2129, 0.2335, 0.1873], ["O", "2i", 0.277, 0.9559, 0.8817], ["O", "2i", 0.3196, 0.5606, 0.5985]]}}, "notes_on_the_results": {"notes": ["DFT reaches this structure both by itself and after a learned potential has taken the relaxation's first steps. No distortion of lower symmetry was looked for, except any that an order of spins or orbitals brings, so the crystal may be unstable against one.", "The lowest orders that were compared lie within 1 meV per magnetic atom of each other, so in this method the crystal would order only below about 10 K, if at all, unless other pairs of spins couple more strongly.", "Through its 6 O, Pb1 shares edges with 2 Pb, 1 Cu and 1 S, and corners with 3 Pb (Pb–O–Pb 104 to 120°) and 1 S. Through its 6 O, Pb2 shares edges with 2 Pb and 2 Cu, and corners with 3 Pb (Pb–O–Pb 104 to 120°) and 2 S. Through its 6 O, Cu shares edges with 6 Pb, and corners with 2 S. Through its 4 O, S shares an edge with 1 Pb, and corners with 3 Pb and 1 Cu.", "The strongest bonds, judged by their lengths, form layers, but the longer bonds between those add up to enough for the network to count as three-dimensional. They wouldn't if all were about 0.1 Å longer, so calling it three-dimensional says little about how firmly the layers hold.", "The formation energy is relative to fcc Pb, fcc Cu, H₂ molecules, orthorhombic S₈ and O₂ molecules.", "The relaxed crystal is itself among the listed phases, one from the Materials Project, and the Materials Project or the COD lists a sample in its space group.", "The magnetic order is undecided, since the lowest states are too close to rank with confidence.", "The band gap runs from the top of the valence bands at the zone-boundary point k = (0.5, 0, 0) in the majority spin to the bottom of the conduction bands at a point near k = (0.18, 0.33, 0.26) in the other. The least direct gap within one spin lies at a point near k = (0.24, −0.47, 0.07). Here k is in the reciprocal axes of the conventional cell.", "Without a U, the gap in r²SCAN of a compound with moments on an open d shell can be several times too narrow."]}, "run_times": {"relaxation_and_ground_state": ["The learned potential PET-MAD, first guess at the structure, which DFT may not use (27 atoms): 13 s on 4 vCPUs (AMD EPYC).", "r²SCAN single point, 17 runs: from 6 s (27 atoms, 36 k-points, light settings) to 19 s (54 atoms, 24 k-points, spin-polarised, light settings) on 16 vCPUs, summing to 3.6 min.", "r²SCAN relaxation, 4 runs (spin-polarised): from 27 s (27 atoms, 36 k-points, 10 steps) to 53 s (54 atoms, 70 k-points, 2 steps) on 16 vCPUs (AMD EPYC), summing to 2.4 min.", "r²SCAN single point with band energies, 3 runs (27 atoms, spin-polarised): from 13 s (36 k-points, bands at 19 k-points) to 65 s (140 k-points, bands at 148 k-points) on 16 vCPUs (AMD EPYC), summing to 1.9 min.", "r²SCAN+SOC single point with band energies (27 atoms, 36 k-points, bands at 19 k-points): 2.9 min on 16 vCPUs (AMD EPYC).", "Together these used 2.9 vCPU-hours."]}}